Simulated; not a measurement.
{"formula": "FeZn4", "space_group": "I4/m", "property": "magnetic moments under pressure", "method": {"name": "r²SCAN, from cells of slightly less and more volume with the shape and atoms relaxed, at 0 K", "program": "dft", "known_error": "In our tests of r²SCAN on three strongly magnetic metals, the net moment's fall with pressure was within 12% of the measured one in two of them, but three times too small in YFe₂, and in 29 crystals whose d ln m/d ln V was 1 or more, another meta-GGA found no magnetic order in half, and typically differed by a factor of two in the rest."}, "notes": ["The remaining notes are on the crystal's structure and ground state.", "r²SCAN puts the magnetic metals Cr, Fe and Co too low in energy beside many of their compounds, so one that has been made can seem unstable, most of all where that element is among its competing phases.", "r²SCAN can give a metal moments that are too large, or that the real one lacks, and can choose the wrong order."], "structure": {"cell": {"a": 5.952, "c": 3.782}, "sites": [["Fe", "2a", 0, 0, 0], ["Zn", "8h", 0.2059, 0.4007, 0]], "relaxed_in": "r²SCAN", "starting_structure": "a calculated one from the Alexandria database"}, "values": {"log_moment_slope_with_log_volume": 0.81, "hydrostatic_bulk_modulus_GPa": 109}, "ground_state": {"method": "r²SCAN", "program": "dft", "energy_above_hull_meV_per_atom": 52, "magnetic_order": "antiferromagnetic"}, "notes_on_the_results": {"notes": ["With 2% less and more volume (steps of 0.02 in ln V), and the shape and atoms relaxed, in the same magnetic order, the pressure changes by +2.28 and −2.06 GPa, which is a bulk modulus of 109 GPa. Each 1% of volume changes a by 0.34% and c by 0.32%.", "The integral of the spin density's size, which is 0.60 μB per atom, changes by −1.64% when squeezed and by +1.62% when stretched, so d ln m/d ln V is 0.81."]}, "run_times": {"this_property": ["r²SCAN relaxation in a fixed cell, 7 runs (10 atoms, 648 k-points, spin-polarised): from 9 s (2 steps) to 30 s (3 steps) on 16 vCPUs, summing to 2.1 min."]}}